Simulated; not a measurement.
{"formula": "Y6Ga2O", "space_group": "P2_1/c", "property": "magnetic ground state among collinear orders", "method": {"name": "r²SCAN", "program": "dft", "known_error": "On metals with no moment on V to Ni or in an f shell in our tests, it told rightly whether a magnet has a net moment or is an antiferromagnet in 4 of 7, gave moments to 7 of 18 that have no magnetic order, and made weak magnets' moments several times too large. Its competing phases and elements may have used one too. Put on one zero, their energies agreed within 0.13 meV per atom in nine of ten, but about one magnetic run in fifty ended in another state."}, "notes": ["The moments are spins alone, and a site's is that within a sphere whose radius is about 0.4 of its atom's shortest bond.", "A label such as Y1 counts that element's sites, in the structure's order.", "The polarisation is averaged over about 0.1 eV.", "r²SCAN can give a metal moments that are too large, or that the real one lacks, and can choose the wrong order."], "caution": "Some of these results are doubtful; see the notes after them.", "structure": {"cell": {"a": 6.362, "b": 7.455, "c": 11.31, "beta": 123.22}, "sites": [["Y", "4e", 0.1284, 0.0305, 0.2472], ["Y", "4e", 0.215, 0.6931, 0.0547], ["Y", "4e", 0.3745, 0.169, 0.0537], ["Ga", "4e", 0.3051, 0.1091, 0.7494], ["O", "2a", 0, 0, 0]], "relaxed_in": "r²SCAN", "starting_structure": "a calculated one from the Alexandria database"}, "values": {"magnetic_order": "ferromagnetic", "kind_of_order_is_decided_in_this_method": true, "net_moment_μB_per_formula_unit": 3.99, "magnetisation_T": 0.21, "site_moments_μB": {"Y1": 0.17, "Y2": 0.18, "Y3": 0.17, "Ga": -0.04}, "spin_polarisation_at_fermi_level_percent": 92, "list_of_orders": [{"order": "parallel spins", "energy_meV_per_magnetic_atom": 0}, {"order": "spins opposed in all of the Y1–Y2 pairs at 3.70 Å, none of the Y1–Y1 pairs at 4.91 Å and all of the Y2–Y2 pairs at 5.28 Å (0.2 μB on only 1/3 of the Y)", "energy_meV_per_magnetic_atom": 14.7}, {"order": "spins opposed in all of the Y1–Y1 pairs at 4.91 Å (0.2 μB on only 1/3 of the Y)", "energy_meV_per_magnetic_atom": 22}]}, "ground_state": {"method": "r²SCAN", "program": "dft", "energy_above_hull_meV_per_atom": 50}, "notes_on_the_results": {"notes": ["By their coarse meshes of k-points, the list's energies can be several meV off.", "The pairs that O bridges at over 140° are Y–O–Y at 4.92 Å (180°) and 5.12 Å (180°).", "This is the lowest state found from 33 collinear starts. The list's distances and energies, per Y, are from rougher runs with fewer k-points, on the structure relaxed from parallel spins. With the two compared states relaxed and with the full k-points, the best other state lies 13.9 meV per Y higher. Most of the moment lies outside the spheres of the atoms that count as magnetic, so these energies aren't couplings between those atoms' spins. The list leaves out further states, from +30 up.", "It isn't a half-metal: the minority spin has a gap of 0.19 eV, but the Fermi level lies 0.05 eV above it."]}}